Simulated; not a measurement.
{"formula": "Sc11Ru4", "space_group": "Fm-3m", "property": "Mössbauer parameters", "of": {"nucleus": "99Ru"}, "method": {"name": "r²SCAN", "program": "dft", "known_error": "In our tests its isomer shifts missed 11 measured ones by 0.06 mm/s on average, of a range of 1.9."}, "notes": ["The parameters are for atoms at rest. Velocities are for the γ ray of 89.4 keV. The coupling is eQVzz, for the excited level's tabulated quadrupole moment Q of +231 mb (Stone, IAEA, INDC(NDS)-0833, 2021). A site's number counts its element's sites in the structure's order.", "The isomer shift is against Ru metal, from the density at the nucleus by a straight line that is fitted to the measured shifts of 11 sites. Four of those are complex ions, which we calculated in salts of our own choice. We haven't compared this nucleus's calculated couplings with measured ones."], "values": {"sites": {"Ru1": {"isomer_shift_mm_per_s": 0.15, "quadrupole_coupling_mm_per_s": 0}, "Ru2": {"isomer_shift_mm_per_s": 0.43, "quadrupole_coupling_mm_per_s": 0}, "Ru3": {"isomer_shift_mm_per_s": 0.09, "quadrupole_coupling_mm_per_s": 0.93, "Vzz_1e21_V_per_m2": 12.0, "asymmetry": 0.55, "Vzz_axis": "along ⟨100⟩"}}, "mean_isomer_shift_mm_per_s": 0.14}, "structure": {"cell": {"a": 13.336}, "sites": [["Sc", "24e", 0.1974, 0, 0], ["Sc", "32f", 0.156, 0.156, 0.156], ["Sc", "32f", 0.3835, 0.3835, 0.3835], ["Ru", "4a", 0, 0, 0], ["Ru", "4b", 0.5, 0.5, 0.5], ["Ru", "24d", 0, 0.25, 0.25]], "relaxed_in": "r²SCAN", "starting_structure": "a calculated one from the Materials Project"}, "ground_state": {"method": "r²SCAN", "program": "dft", "energy_above_hull_meV_per_atom": 0, "magnetic_order": "none"}, "notes_on_the_results": {"notes": ["By Löwdin's projections, Ru1's d orbitals hold 7.54 electrons; Ru2's d orbitals hold 7.61 electrons; Ru3's d orbitals hold 7.64 electrons, and dxy + dx²−y² − (dxz + dyz)/2 − dz² is −0.03, with z along the axis of Vzz. These counts move charge from anions to cations, so they compare only between sites with like neighbours, and to about 0.03 electron. A positive imbalance makes Vzz more positive, but uneven p orbitals, which aren't counted, often outweigh it."]}, "run_times": {"this_property": ["r²SCAN single point with electric field gradients, 2 runs (30 atoms): 10 s (5×5×5 k-mesh) and 14 s (6×6×6 k-mesh) on 16 vCPUs (AMD EPYC).", "r²SCAN single point (30 atoms, 6×6×6 k-mesh): 25 s on 16 vCPUs (AMD EPYC).", "Together these used 13 vCPU-minutes."]}}